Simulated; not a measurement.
{"formula": "Cu2SiSe3", "space_group": "Cc", "property": "point defect", "of": {"defect": "interstitial H"}, "method": {"name": "DD-RSH-CAM supercell at one k-point, with the atoms held where r²SCAN left them after a search in PBEsol, and corrected for its size", "program": "VASP 6.6.1, with our DFT code for the band gap and the permittivities, and pydefect 0.10.1 for the correction", "known_error": "Hydrogen's levels were 0.13 eV from measured ones on average in eight semiconductors."}, "notes": ["Charges from +1 to −1 were calculated, in a supercell of 48 atoms whose images lie 10.2 Å apart. There, at one mean-value k-point, away from Γ, VASP relaxed twelve defect structures with PBEsol, and then, with r²SCAN, the best at each charge that the defect held. A relaxation stops, often at its first step in the second functional, once it is predicted to gain under 4 meV more in the first or 8 meV in the second, and that gain is counted. One that runs out of steps may have up to 50 meV left. The size correction (after Kumagai and Oba) uses a static permittivity of 11.2 to 13.8 by axis.", "Only its likeliest places were calculated, so a lower one may have been missed. Only the nearest neighbours are listed, so longer bonds may be left out.", "The remaining notes are on the crystal's structure and ground state.", "r²SCAN puts Cu's and Ag's filled d levels too high, so such a compound's gap is typically 0.6 to 1.1 eV too narrow, and can close."], "caution": "Some of these results are doubtful; see the notes after them.", "structure": {"cell": {"a": 6.676, "b": 11.727, "c": 6.681, "beta": 108.48}, "sites": [["Cu", "4a", 0, 0.0867, 0], ["Cu", "4a", 0.0088, 0.2548, 0.5013], ["Si", "4a", 0.0262, 0.4151, 0.0227], ["Se", "4a", 0.3828, 0.4152, 0.1217], ["Se", "4a", 0.3876, 0.0786, 0.143], ["Se", "4a", 0.3875, 0.2418, 0.6251]], "relaxed_in": "r²SCAN", "starting_structure": "a calculated one from the Materials Project"}, "values": {"host_band_gap_eV": 1.79, "stable_charges": [1, -1], "transition_levels": [{"charges": "+1/-1", "above_valence_band_eV": 0.63, "below_conduction_band_eV": 1.16}]}, "ground_state": {"method": "r²SCAN", "program": "our DFT code", "energy_above_hull_meV_per_atom": 19, "magnetic_order": "none"}, "notes_on_the_results": {"notes": ["VASP then ran DD-RSH-CAM on two of the defect's structures and on the perfect cell, with the atoms held. Those are the states that were stable in r²SCAN or might become so, and the hybrid hasn't tested any other charge. The valence-band top is the perfect cell's highest level, moved by r²SCAN's step from its k-point to the true top, and the gap of 1.8 eV is DD-RSH-CAM's by our DFT code. DD-RSH-CAM's share of exact exchange falls from 100% at short range to 10% at long range, which is the inverse of the crystal's electronic permittivity, and is half way between at 0.4 Å. In our tests DD-RSH-CAM gives Cu₂O its measured gap, but makes those of CuCl, CuBr and CuI 0.5 to 0.8 eV too wide.", "As the Fermi level rises through the gap, the defect's charge goes from +1 to −1. (+1/−1) lies 0.63 eV above the valence-band top and 1.16 eV below the conduction-band bottom. It takes more than one electron at once (negative U), and there the charge 0 lies 0.58 eV higher by a hydrogen-like estimate.", "Counting from the valence-band top, the study from r²SCAN's energies, in HSE06's gap of 1.4 eV, has (+1/−1) at 0.43 eV. That puts (+1/−1) 0.96 eV below HSE06's conduction-band bottom.", "At a charge of +1, it has 1 Se at 1.56 Å and 1 Cu at 1.78 Å, and one Cu atom has moved 0.7 Å away from it. At a charge of −1, it has 1 Si at 1.49 Å, and one Si atom has moved 0.9 Å towards it.", "At a charge of +1, DD-RSH-CAM leaves a force of 1.0 eV/Å, net of any in the perfect cell, on an atom, so that state might gain up to some tenths of an eV by relaxing."]}, "run_times": {"this_property": ["Our DFT code, r²SCAN DFPT permittivity and Born charges with their ground state (12 atoms, 180 k-points, 180-point k-mesh for the density and further k-points of its own for the field's response): 4.4 min on 16 vCPUs (AMD EPYC).", "Our DFT code, RPA@r²SCAN dielectric matrix at one q-point with its ground state (12 atoms, 3 k-points, 1,035 empty bands, 150 eV screening cutoff): 32 s on 16 vCPUs (AMD EPYC).", "Our DFT code, DD-RSH-CAM single point (12 atoms, 4×4×4 k-mesh): 2.3 min on 16 vCPUs (AMD EPYC).", "Our DFT code, DD-RSH-CAM's screened stand-in single point with band energies (12 atoms, 4×4×4 k-mesh, bands at 1 k-point): 2.8 min on 16 vCPUs (AMD EPYC).", "Our DFT code, r²SCAN single point (12 atoms, 36 k-points): 16 s on 4 vCPUs (AMD EPYC).", "Our DFT code, HSE06 single point with band energies (12 atoms, 4×4×4 k-mesh, bands at 1 k-point): 2.0 min on 16 vCPUs (AMD EPYC).", "Our DFT code, r²SCAN single point with band energies (12 atoms, 80 k-points, bands at 4 k-points): 26 s on 4 vCPUs (AMD EPYC).", "Our DFT code, r²SCAN DFPT Γ-point phonons, permittivity and Born charges with their ground state (12 atoms, 180 k-points, 180-point k-mesh for the density and further k-points of its own for the field's response): 3.1 min on 16 vCPUs (AMD EPYC).", "pydefect, finite-size charge corrections, 14 runs: 2 to 3 s each on 4 vCPUs, summing to 32 s.", "Its runs, timed or not, include those on the perfect crystal, and the semilocal search for the defect's structures."]}}